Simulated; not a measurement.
{"series": "Permittivity and gap: rutile TiO₂ with 1 M for Ti and 1 V for Ti in 16 formula units, in the lowest arrangement found, stress-free", "what_changes": "M", "about": "These values are gathered from the members' own records, and the series may have further members that aren't given here. A pair of members is compared in the methods that have both. The methods disagree on it if two put it in opposite orders, each by more than any stated margin, and it's otherwise too close to tell if one is within that margin. Signs are counted likewise. A percentage is null where the mean size is within the margin. Agreement between methods doesn't show that they're right.", "quantities": [{"quantity": "1000 over the mean static permittivity", "methods_and_checks": ["DFT in VASP at 0 K, in small ordered cells, from structures that the learned potential PET-MAD proposed. Each functional has its own relaxations. A ferroelectric cell's permittivity is that of one frozen domain. So a dopant or strain that makes it more polar can lower it here, and yet raise it at room temperature, by bringing the Curie point nearer. No such permittivity has a check against measurements. Of the checks against measurements that bear on such cells, r²SCAN+rVV10 passed 1 and missed 3, as the members' records say. It missed the check of changes with doping and alloying. A doped cell is one arrangement in one shape of cell, either of which can decide the sign of a change. Undoped rutile TiO₂ is much too soft here. Its permittivity in r²SCAN+rVV10 is about 270 along a and 440 along c, against a measured 90 and 167 at room temperature, and 115 and 251 at 4 K (Samara and Peercy). So it probably turns polar too readily with strain or dopants. In PBEsol even the stress-free crystal distorts, by its vibration at (½, ½, ¼), which the real one doesn't."], "members": [{"member": "Al", "note": "By formal charges, its ions' shifts give a polarisation in µC/cm² of 8.6 in r²SCAN+rVV10, 10 in PBEsol and 8 in the LDA. Its own record lists a doubt.", "r²SCAN+rVV10": 6.5, "PBEsol": 4.6, "LDA": 6.6}, {"member": "Ga", "note": "By formal charges, its ions' shifts give a polarisation in µC/cm² of 8.3 in r²SCAN+rVV10, 9.5 in PBEsol and 7.6 in the LDA. Its own record lists a doubt.", "r²SCAN+rVV10": 5.8, "PBEsol": 4.1, "LDA": 6.5}, {"member": "In", "note": "By formal charges, its ions' shifts give a polarisation in µC/cm² of 13.7 in r²SCAN+rVV10, 17.6 in PBEsol and 12.3 in the LDA. Its own record lists a doubt.", "r²SCAN+rVV10": 5.5, "PBEsol": 5.6, "LDA": 6.5}, {"member": "La", "note": "By formal charges, its ions' shifts give a polarisation in µC/cm² of 6.2 in r²SCAN+rVV10, 6 in PBEsol and 6.4 in the LDA. Its own record lists a doubt.", "r²SCAN+rVV10": 7.3, "PBEsol": 6.3, "LDA": 6.9}, {"member": "Sc", "note": "By formal charges, its ions' shifts give a polarisation in µC/cm² of 6.9 in r²SCAN+rVV10, 7.1 in PBEsol and 6.8 in the LDA. Its own record lists a doubt.", "r²SCAN+rVV10": 4.4, "PBEsol": 3.2, "LDA": 5.6}, {"member": "Y", "note": "By formal charges, its ions' shifts give a polarisation in µC/cm² of 4.2 in r²SCAN+rVV10, 4.3 in PBEsol and 5.5 in the LDA. Its own record lists a doubt.", "r²SCAN+rVV10": 6.0, "PBEsol": 4.5, "LDA": 4.9}], "agreement": {"margin": 0.3, "all methods": {"on_each_member's_sign": {"agree": 6, "disagree": 0}, "on_each_pair's_order": {"agree": 7, "disagree": 4, "too_close_to_tell": 4}}, "PBEsol against r²SCAN+rVV10": {"on_each_member's_sign": {"agree": 6, "disagree": 0}, "on_each_pair's_order": {"agree": 10, "disagree": 2, "too_close_to_tell": 3}, "mean_difference": -1.2, "mean_absolute_difference_as_percent_of_the_mean_size": 20.8, "mean_absolute_difference_in_changes_between_members_as_percent_of_their_mean_size": 70.1}, "LDA against r²SCAN+rVV10": {"on_each_member's_sign": {"agree": 6, "disagree": 0}, "on_each_pair's_order": {"agree": 8, "disagree": 2, "too_close_to_tell": 5}, "mean_difference": 0.25, "mean_absolute_difference_as_percent_of_the_mean_size": 12.7, "mean_absolute_difference_in_changes_between_members_as_percent_of_their_mean_size": 92.1}}}, {"quantity": "the permittivity between fields of ±1 MV/cm along the most polarisable axis", "methods_and_checks": ["DFT in VASP at 0 K, in small ordered cells, from structures that the learned potential PET-MAD proposed. Each functional has its own relaxations. Of the checks against measurements that bear on such cells, r²SCAN+rVV10 passed none and missed 1, as the members' records say. A doped cell is one arrangement in one shape of cell, either of which can decide the sign of a change."], "members": [{"member": "Al", "note": "Its own record lists a doubt.", "r²SCAN+rVV10": 168.0, "PBEsol": 220.0, "LDA": 161.0}, {"member": "Ga", "note": "Its own record lists a doubt.", "r²SCAN+rVV10": 164.0, "PBEsol": 217.0, "LDA": 162.0}, {"member": "In", "note": "The field switches it in PBEsol. Its own record lists a doubt.", "r²SCAN+rVV10": 202.0, "PBEsol": 253.0, "LDA": 182.0}, {"member": "La", "note": "Its own record lists a doubt.", "r²SCAN+rVV10": 202.0, "PBEsol": 217.0, "LDA": 234.0}, {"member": "Sc", "note": "Its own record lists a doubt.", "r²SCAN+rVV10": 208.0, "PBEsol": 272.0, "LDA": 196.0}, {"member": "Y", "note": "Its own record lists a doubt.", "r²SCAN+rVV10": 241.0, "PBEsol": 305.0, "LDA": 222.0}], "agreement": {"margin": 6.7, "all methods": {"on_each_member's_sign": {"agree": 6, "disagree": 0}, "on_each_pair's_order": {"agree": 8, "disagree": 3, "too_close_to_tell": 4}}, "PBEsol against r²SCAN+rVV10": {"on_each_member's_sign": {"agree": 6, "disagree": 0}, "on_each_pair's_order": {"agree": 9, "disagree": 0, "too_close_to_tell": 6}, "mean_difference": 49.8, "mean_absolute_difference_as_percent_of_the_mean_size": 25.2, "mean_absolute_difference_in_changes_between_members_as_percent_of_their_mean_size": 56.4}, "LDA against r²SCAN+rVV10": {"on_each_member's_sign": {"agree": 6, "disagree": 0}, "on_each_pair's_order": {"agree": 10, "disagree": 1, "too_close_to_tell": 4}, "mean_difference": -4.67, "mean_absolute_difference_as_percent_of_the_mean_size": 7.8, "mean_absolute_difference_in_changes_between_members_as_percent_of_their_mean_size": 62.6}}}, {"quantity": "the gap, in eV", "methods_and_checks": ["DFT in VASP at 0 K, in small ordered cells, from structures that the learned potential PET-MAD proposed. Each functional has its own relaxations, but for the hybrids and any G₀W₀, which are on the r²SCAN+rVV10 structures. Of the checks against measurements that bear on such cells, HSE06 passed 1 and missed none, as the members' records say. A doped cell is one arrangement in one shape of cell, either of which can decide the sign of a change."], "members": [{"member": "Al", "note": "Its own record lists a doubt.", "r²SCAN+rVV10": 1.89, "PBEsol": 1.66, "LDA": 1.59, "HSE06": 3.03, "dielectric-dependent hybrid": 2.78}, {"member": "Ga", "note": "Its own record lists a doubt.", "r²SCAN+rVV10": 1.87, "PBEsol": 1.62, "LDA": 1.54, "HSE06": 3.02, "dielectric-dependent hybrid": 2.73}, {"member": "In", "note": "Its own record lists a doubt.", "r²SCAN+rVV10": 1.92, "PBEsol": 1.7, "LDA": 1.58, "HSE06": 3.06, "dielectric-dependent hybrid": 2.79}, {"member": "La", "note": "Its own record lists a doubt.", "r²SCAN+rVV10": 2.13, "PBEsol": 1.85, "LDA": 1.77, "HSE06": 3.24, "dielectric-dependent hybrid": 3.01}, {"member": "Sc", "note": "Its own record lists a doubt.", "r²SCAN+rVV10": 1.98, "PBEsol": 1.73, "LDA": 1.66, "HSE06": 3.09, "dielectric-dependent hybrid": 2.8}, {"member": "Y", "note": "Its own record lists a doubt.", "r²SCAN+rVV10": 2.04, "PBEsol": 1.77, "LDA": 1.71, "HSE06": 3.14, "dielectric-dependent hybrid": 2.89}], "agreement": {"margin": 0.02, "all methods": {"on_each_member's_sign": {"agree": 6, "disagree": 0}, "on_each_pair's_order": {"agree": 11, "disagree": 0, "too_close_to_tell": 4}}, "PBEsol against r²SCAN+rVV10": {"on_each_member's_sign": {"agree": 6, "disagree": 0}, "on_each_pair's_order": {"agree": 14, "disagree": 0, "too_close_to_tell": 1}, "mean_difference": -0.25, "mean_absolute_difference_as_percent_of_the_mean_size": 12.7, "mean_absolute_difference_in_changes_between_members_as_percent_of_their_mean_size": 23.2}, "LDA against r²SCAN+rVV10": {"on_each_member's_sign": {"agree": 6, "disagree": 0}, "on_each_pair's_order": {"agree": 13, "disagree": 0, "too_close_to_tell": 2}, "mean_difference": -0.33, "mean_absolute_difference_as_percent_of_the_mean_size": 16.7, "mean_absolute_difference_in_changes_between_members_as_percent_of_their_mean_size": 19.9}, "HSE06 against r²SCAN+rVV10": {"on_each_member's_sign": {"agree": 6, "disagree": 0}, "on_each_pair's_order": {"agree": 14, "disagree": 0, "too_close_to_tell": 1}, "mean_difference": 1.12, "mean_absolute_difference_as_percent_of_the_mean_size": 57.1, "mean_absolute_difference_in_changes_between_members_as_percent_of_their_mean_size": 20.4}, "dielectric-dependent hybrid against r²SCAN+rVV10": {"on_each_member's_sign": {"agree": 6, "disagree": 0}, "on_each_pair's_order": {"agree": 11, "disagree": 0, "too_close_to_tell": 4}, "mean_difference": 0.862, "mean_absolute_difference_as_percent_of_the_mean_size": 43.7, "mean_absolute_difference_in_changes_between_members_as_percent_of_their_mean_size": 24.9}}}]}